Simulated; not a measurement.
{"formula": "AlSe", "space_group": "C2/m", "property": "refractive index and optical absorption", "method": {"name": "r²SCAN+rVV10 by independent particles, moved to HSE06's gap, without excitons, local fields, phonons or spin–orbit coupling", "program": "dft", "known_error": "In our tests on 54 crystals with direct gaps over 1.2 eV, it missed the refractive index measured below the gap by 3% on average, while Abbe numbers were about a quarter too high, and absorption near the edge was often only half the measured."}, "notes": ["Local fields would lower the index and the absorption most for light polarised perpendicular to its layers. In our tests on four layered semiconductors, that index less the one within the layers was 0.2 to 0.6 too high, so a large birefringence may be half the real one, and a small one many times too small or of the wrong sign.", "The onsets share the error of HSE06's gap. In our tests on 150 semiconductors to which it gave 1 to 4 eV, HSE06 missed the measured gap by 0.3 eV on average, and was up to about 1 eV too narrow in ionic ones.", "Coordinates of k are in the reciprocal axes of the conventional cell.", "The remaining notes are on the crystal's structure and ground state.", "The gap in r²SCAN+rVV10 is typically 20 to 30% too narrow, by our tests."], "caution": "The crystal's structure or ground state is in some doubt; see the notes after the results.", "values": {"refractive_index_at_long_wavelengths": 2.51, "electronic_permittivity": 6.31, "refractive_index_at_589_nm": 2.71, "refractive_index_at_589_nm_by_polarisation": {"at 30° from a": 2.61, "along b": 2.71, "at 46° from c": 2.81}, "birefringence_at_long_wavelengths": 0.144, "birefringence_at_589_nm": 0.209, "abbe_number": null, "onset_of_direct_absorption_at_1_per_μm_eV": 2.72, "onset_above_band_gap_eV": 0.43, "onset_of_direct_absorption_at_10_per_μm_eV": 3.19, "direct_absorption_at_589_nm_per_μm": 0, "efficiency_of_an_ideal_solar_cell_0.5_μm_thick_by_direct_absorption_percent": 8.1}, "structure": {"cell": {"a": 16.865, "b": 3.759, "c": 9.94, "beta": 106.15}, "sites": [["Al", "4i", 0.0703, 0, 0.0925], ["Al", "4i", 0.2467, 0, 0.6993], ["Al", "4i", 0.3567, 0, 0.5701], ["Se", "4i", 0.0515, 0, 0.3307], ["Se", "4i", 0.3485, 0, 0.3206], ["Se", "4i", 0.3411, 0, 0.9363]], "relaxed_in": "r²SCAN+rVV10", "starting_structure": "a calculated one from the Alexandria database"}, "ground_state": {"method": "r²SCAN+rVV10", "program": "dft", "energy_above_hull_meV_per_atom": 33, "magnetic_order": "none"}, "notes_on_the_results": {"notes": ["Every transition is moved up by 0.37 eV, which makes the least direct gap 2.43 eV, as in HSE06. The band gap in HSE06 is 2.30 eV, and without phonons nothing is absorbed between the two.", "The transition across r²SCAN+rVV10's least direct gap, at the zone-boundary point k = (1, 0, −0.5), is forbidden or nearly so: its Kane energy 2|p|²/m is under 0.01 eV. The first transition at that point whose mean Kane energy is 1 eV or more lies 0.28 eV higher.", "Some polarisation reaches 1 per μm at 2.60 eV, and at 3.05 eV all of them do, a spread of 0.45 eV. The first polarisation lies nearly perpendicular to the ab plane and the last along b, 90° apart.", "Up to 9 eV, the mean ε₂, smoothed by 0.1 eV, has peaks of 4.8 at 3.8 eV and 12 at 6.0 eV.", "The mean index rises by 0.2042 from 656 to 486 nm, for an Abbe number of 8.4, which doesn't count, since the crystal absorbs at or near those wavelengths.", "Sunlight (AM1.5G) offers 9.0 mA/cm² above the band gap of 2.30 eV, of which a film 500 nm thick on a mirror, with no reflection at its front, absorbs 4.5 by direct transitions. With only the radiative loss of a perfect absorber with that gap, a film's efficiency would be 8.1%.", "The remaining notes are on the crystal's structure and ground state.", "Another structure of this formula, one built by analogy with a form of GaSe, in space group R3m, lies 21 meV per atom below the crystal."]}, "run_times": {"this_property": ["HSE06 single point with band energies (12 atoms, 36 k-points, bands at 4 k-points): 20 s on 16 vCPUs (AMD EPYC).", "r²SCAN+rVV10 single point with independent-particle optics (12 atoms, 60 k-points, 113 bands, k·p interpolation between the k-points): 44 s on 4 vCPUs (AMD EPYC).", "r²SCAN+rVV10 single point with independent-particle optics (12 atoms, 60 k-points, 1 k-point for the optics, 22 empty bands): 28 s on 4 vCPUs (AMD EPYC).", "Together these used 10 vCPU-minutes."]}}